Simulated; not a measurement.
{"formula": "V2Rh3Pt3", "space_group": "P-6m2", "property": "orbital make-up of the electronic states", "method": {"name": "r²SCAN, with Löwdin's projections of the states", "program": "our DFT code", "known_error": "In our tests on 61 crystals, our DFT code and VASP agreed within 0.05 eV on a centre and 1 point on a share nine times in ten, but another choice of orbitals often changes a share by 10 to 60% of itself, and typically moves a centre by 0.1 eV, or by 0.3 for an early metal's d and 0.7 for a metal's p."}, "notes": ["Our DFT code projects the states on free atoms' orbitals, made orthogonal by Löwdin's method, and our own script averages over energy, so counts and shares are approximate.", "A shell's centre is the mean energy of the middle 80% of its filled states, over all its element's atoms, and its marks are the means around their 10% and 90% points. Its count includes its share of the bonds, so a formally empty shell has one too.", "Energies are from the Fermi level, and states are counted down to −12 eV, or −17 for V 3d. A shell may have gaps between its marks, so its centre is a mean and needn't be a level. Weight in a distant band can pull a mark far out, and the centre too.", "Densities of states are of both spins, and are converged to about 5%, except beside narrow peaks and in dips. Those at the Fermi level are averaged over about 0.1 eV, so beside a steep edge they take in its tail.", "The rest of the states lies in shells that aren't named, such as most elements' outer s, or in no orbital, as between the atoms. Most metals' empty p shells aren't projected on, so their neighbours' counts and shares take in part of that weight.", "These states are calculated without spin–orbit coupling, which would split Pt 5d.", "The remaining notes are on the crystal's structure and ground state.", "r²SCAN can give a metal moments that are too large, or that the real one lacks, and can choose the wrong order."], "caution": "The crystal's structure or ground state is in some doubt; see the notes after the results.", "values": {"filled_shells": {"V 3d": {"electrons_per_atom": 3.8, "centre_eV": -2.46, "lower_mark_eV": -5.7, "upper_mark_eV": -0.5}, "Rh 4d": {"electrons_per_atom": 8.2, "centre_eV": -3.08, "lower_mark_eV": -5.7, "upper_mark_eV": -1.0}, "Pt 5d": {"electrons_per_atom": 8.8, "centre_eV": -4.32, "lower_mark_eV": -6.4, "upper_mark_eV": -1.5}}, "states_at_the_fermi_level_per_eV_per_atom": 0.82, "mean_states_per_eV_per_atom_in_ranges_from_the_fermi_level": {"−1.5 to 0 eV": 0.93, "−0.3 to 0 eV": 0.76, "0 to 0.3 eV": 0.8, "0 to 1.5 eV": 1.34}, "shares_at_the_fermi_level_percent": {"Rh 4d": 41, "Pt 5d": 29, "V 3d": 24, "the rest": 5}, "states_at_the_fermi_level_per_eV_per_atom_of_its_element": {"V 3d": 0.81, "Rh 4d": 0.91, "Pt 5d": 0.65}}, "structure": {"cell": {"a": 5.464, "c": 4.342}, "sites": [["V", "1a", 0, 0, 0], ["V", "1d", "1/3", "2/3", 0.5], ["Rh", "3j", 0.4975, 0.5025, 0], ["Pt", "3k", 0.8342, 0.1658, 0.5]], "relaxed_in": "r²SCAN", "starting_structure": "a calculated one from the Open Quantum Materials Database"}, "ground_state": {"method": "r²SCAN", "program": "our DFT code", "energy_above_hull_meV_per_atom": 18, "magnetic_order": "ferrimagnetic", "kind_of_order_is_decided_in_this_method": false}, "notes_on_the_results": {"notes": ["Within 1.5 eV of the Fermi level the density of states, per eV and atom and averaged over about 0.1 eV, is highest (1.89) at +1.05 eV. Within 1.5 eV of the Fermi level it is lowest (0.64) at −0.30 eV.", "The remaining notes are on the crystal's structure and ground state.", "Another structure of this formula, one from OQMD in space group Pm, lies 17 meV per atom below the crystal.", "The magnetic order is undecided, since the lowest states are too close to rank with confidence."]}, "run_times": {"this_property": ["Our DFT code, r²SCAN single point with density of states (8 atoms, 8×8×8 k-mesh, 2,940-point k-mesh for the density of states, spin-polarised): 41 s on 16 vCPUs (AMD EPYC)."]}}